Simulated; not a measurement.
{"formula": "La4ZnC", "space_group": "C2/c", "property": "electric field gradients and quadrupole couplings", "method": {"name": "r²SCAN", "program": "dft", "known_error": "These runs use the DFT code's usual PAW data, as the ground state did."}, "notes": ["The gradients are for atoms at rest. Vzz is the tensor's principal value of largest size. A coupling is the size of eQVzz/h, for the isotope's tabulated quadrupole moment Q (Stone, IAEA, INDC(NDS)-0833, 2021). A site's number counts its element's sites in the structure's order.", "The gradients are those of the magnetic state, whose order, uneven filling of the orbitals or slight distortion can give a site a gradient or an asymmetry that the structure's symmetry forbids. Where it makes a site's atoms differ, the largest is given. An NQR line leaves out the hyperfine field of that order, which would split it."], "caution": "Some of these results are doubtful; see the notes after them.", "structure": {"cell": {"a": 8.544, "b": 15.009, "c": 6.411, "beta": 119.65}, "sites": [["La", "8f", 0.1389, 0.2009, 0.1347], ["La", "8f", 0.2253, 0.0462, 0.6828], ["Zn", "4e", 0, 0.6198, 0.25], ["C", "4e", 0, 0.0773, 0.25]], "relaxed_in": "r²SCAN", "starting_structure": "a calculated one from the Alexandria database"}, "values": {"sites": {"La1": {"Vzz_1e21_V_per_m2": -13.2, "asymmetry": 0.97, "Vzz_axis": "at 34° to its shortest bond (to C)", "isotope": "139La", "quadrupole_coupling_size_MHz": 65.8, "highest_NQR_line_MHz": 12.7}, "La2": {"Vzz_1e21_V_per_m2": -13.5, "asymmetry": 0.97, "isotope": "139La", "quadrupole_coupling_size_MHz": 67.2, "highest_NQR_line_MHz": 12.9}, "Zn": {"Vzz_1e21_V_per_m2": 2.76, "asymmetry": 0.65, "isotope": "67Zn", "quadrupole_coupling_size_MHz": 8.15, "highest_NQR_line_MHz": 2.28}, "C": {"Vzz_1e21_V_per_m2": -0.86, "asymmetry": 0.16}}}, "ground_state": {"method": "r²SCAN", "program": "dft", "energy_above_hull_meV_per_atom": 95, "magnetic_order": "ferromagnetic"}, "notes_on_the_results": {"notes": ["At Zn and C, a coarser mesh of k-points may change the gradient by up to a quarter, or by 0.04 × 10²¹ V/m² where it is small.", "Where the asymmetry is near 1, Vzz's sign and axis say little.", "The remaining notes are on the crystal's structure and ground state.", "DFT often gives a metal weak moments that the real one lacks, so this one's may not be real."]}, "run_times": {"this_property": ["r²SCAN single point with electric field gradients (12 atoms, 540 k-points, spin-polarised): 4.5 min on 16 vCPUs (Intel Xeon).", "r²SCAN single point with electric field gradients on a coarser k-mesh as a check (12 atoms, 288 k-points, spin-polarised): 3.9 min on 16 vCPUs (Intel Xeon).", "Together these used 2.2 vCPU-hours."]}}